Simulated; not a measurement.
{"formula": "Li3ZrV2Se6", "space_group": "C2/m", "property": "effective masses", "method": {"name": "r²SCAN without spin–orbit coupling or phonons, as the bare bands' conductivity masses, averaged over each edge's carriers at 300 K", "program": "The DFT code and BoltzTraP2 26.3.1"}, "notes": ["A carrier's mass is the harmonic mean over directions.", "The distance to the next band is the least at one k-point, among the states within 0.1 eV of the edge.", "The masses are averaged over magnetic domains.", "The moments are held in their order, which a real crystal may have lost at 300 K. Another order, even of nearly the same energy, can halve or double a heavy mass.", "Values are capped at 50 mₑ. A heavier mass is only rough, and the interpolation's noise can make it far too light.", "The remaining notes are on the crystal's structure and ground state.", "r²SCAN can choose the wrong magnetic order, or give one to a crystal that really has none."], "caution": "Some of these results are doubtful; see the notes after them.", "values": {"electron_mass_mₑ": 23, "electron_masses_by_direction_mₑ": {"along b": 18, "at 4° from a": 18, "at 4° from the normal to the ab plane": "over 50"}, "electron_density_of_states_mass_mₑ": 14, "effective_density_of_conduction_states_at_300_K_per_cm3": 1.3e+21, "distance_to_the_next_conduction_band_of_its_spin_eV": 0.7, "hole_mass_mₑ": 2.4, "hole_masses_by_direction_mₑ": {"at 10° from a": 1.4, "along b": 3.0, "at 10° from the normal to the ab plane": 4.5}, "hole_density_of_states_mass_mₑ": 2.9, "effective_density_of_valence_states_at_300_K_per_cm3": 1.2e+20, "distance_to_the_next_valence_band_of_its_spin_eV": 0.02}, "structure": {"cell": {"a": 6.528, "b": 11.115, "c": 6.797, "beta": 108.63}, "sites": [["Li", "2a", 0, 0, 0], ["Li", "4g", 0, 0.329, 0], ["Zr", "2d", 0, 0.5, 0.5], ["V", "4h", 0, 0.1559, 0.5], ["Se", "4i", 0.2432, 0, 0.7454], ["Se", "8j", 0.2541, 0.172, 0.2663]], "relaxed_in": "r²SCAN", "starting_structure": "a calculated one from the Alexandria database"}, "ground_state": {"method": "r²SCAN", "program": "dft", "energy_above_hull_meV_per_atom": 2, "magnetic_order": "antiferromagnetic"}, "notes_on_the_results": {"notes": ["Electrons: 17.5 mₑ along b, 17.8 at 4° from a and 54 at 4° from the normal to the ab plane, with a harmonic mean of 22.8. Their density-of-states mass, with all bands and valleys, is 13.7 mₑ. At the edge's own wavevector, the next band of its spin lies 0.85 eV higher. Among the states within 0.1 eV of the edge, that vertical distance falls to about 0.70 eV.", "HSE06 puts a band edge in another valley, so the masses may differ from these.", "The gap of these bands, 0.37 eV, is well under HSE06's, 1.14, but HSE06 can overstate the gaps of such compounds, so either may be the nearer.", "The real crystal may be a metal, without these band edges.", "The magnetic cell is twice as large as the crystal's primitive cell. That folds the bands, so the next band can be the same one, brought from another wavevector.", "The remaining notes are on the crystal's structure and ground state.", "In its magnetic order, a distortion strains the crystal by up to 0.2%, which is averaged out in the structure that is given.", "Without a U, the gap in r²SCAN of a compound with moments on an open d shell can be several times too narrow."], "on_the_method": {"known_error": "We have no test on magnets or on bands as narrow as its electrons', whose masses depend strongly on the functional, and whose real carriers often hop as small polarons."}}, "run_times": {"this_property": ["r²SCAN single point with band energies, 5 runs (24 atoms, 96 k-points, spin-polarised): from 63 s (bands at 61 k-points) to 4.5 min (bands at 320 k-points) on 16 vCPUs (Intel Xeon), summing to 16 min.", "BoltzTraP2, band interpolation and Boltzmann transport (24 atoms, 10 bands, 581 irreducible k-points): 6 s on 4 vCPUs (Intel Xeon).", "Together these used 4.4 vCPU-hours."]}}